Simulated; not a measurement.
{"series": "Exchange of NMe2 in Zn(NMe2)2 with a co-reactant, in the gas", "what_changes": "the co-reactant", "about": "These values are gathered from the members' own records, and the series may have further members that aren't given here. A pair of members is compared in the methods that have both. The methods disagree on it if two put it in opposite orders, each by more than any stated margin, and it's otherwise too close to tell if one is within that margin. Signs are counted likewise. A percentage is null where the mean size is within the margin. Agreement between methods doesn't show that they're right.", "quantities": [{"quantity": "the reaction's enthalpy at 298 K, in kJ/mol", "methods_and_checks": ["Single points, in Gaussian bases, on PBE0-D3(BJ) structures, with shared vibrational and spin–orbit terms. CCSD(T) is in a triple-zeta basis, with MP2's correction to quadruple zeta. A member may never have been made. The check that follows covers only the members that are marked as within it. On 30 measured exchange enthalpies (nearly all the mean, per ligand, of replacing all of a centre's halides, methyls or hydrides with HF or water), ωB97M-V is off by a mean of 5 kJ/mol (11%), and passes the marks that were set beforehand."], "members": [{"member": "HF, which leaves F on the centre and gives H–NMe2", "ωB97M-V": -59.6, "PBE0-D3(BJ)": -55.8, "r²SCAN-D4": -59.2, "ωB97M(2)": -54.6, "CCSD(T)": -45.6}, {"member": "NH3, which leaves NH2 on the centre and gives H–NMe2", "ωB97M-V": -8.7, "PBE0-D3(BJ)": -7.4, "r²SCAN-D4": -6.1, "ωB97M(2)": -6.0, "CCSD(T)": -2.8}, {"member": "H2O, which leaves OH on the centre and gives H–NMe2", "ωB97M-V": -26.8, "PBE0-D3(BJ)": -24.5, "r²SCAN-D4": -26.7, "ωB97M(2)": -24.7, "CCSD(T)": -18.5}, {"member": "H2S, which leaves SH on the centre and gives H–NMe2", "ωB97M-V": -82.6, "PBE0-D3(BJ)": -86.2, "r²SCAN-D4": -81.9, "ωB97M(2)": -78.8, "CCSD(T)": -73.0}], "agreement": {"margin": 4.0, "all methods": {"on_each_member's_sign": {"agree": 3, "disagree": 0, "too_close_to_tell": 1}, "on_each_pair's_order": {"agree": 6, "disagree": 0}}, "PBE0-D3(BJ) against ωB97M-V": {"on_each_member's_sign": {"agree": 4, "disagree": 0}, "on_each_pair's_order": {"agree": 6, "disagree": 0}, "mean_difference": 0.95, "mean_absolute_difference_as_percent_of_the_mean_size": 6.2, "mean_absolute_difference_in_changes_between_members_as_percent_of_their_mean_size": 9.1}, "r²SCAN-D4 against ωB97M-V": {"on_each_member's_sign": {"agree": 4, "disagree": 0}, "on_each_pair's_order": {"agree": 6, "disagree": 0}, "mean_difference": 0.95, "mean_absolute_difference_as_percent_of_the_mean_size": 2.1, "mean_absolute_difference_in_changes_between_members_as_percent_of_their_mean_size": 3.1}, "ωB97M(2) against ωB97M-V": {"on_each_member's_sign": {"agree": 4, "disagree": 0}, "on_each_pair's_order": {"agree": 6, "disagree": 0}, "mean_difference": 3.4, "mean_absolute_difference_as_percent_of_the_mean_size": 7.7, "mean_absolute_difference_in_changes_between_members_as_percent_of_their_mean_size": 3.9}, "CCSD(T) against ωB97M-V": {"on_each_member's_sign": {"agree": 3, "disagree": 0, "too_close_to_tell": 1}, "on_each_pair's_order": {"agree": 6, "disagree": 0}, "mean_difference": 9.45, "mean_absolute_difference_as_percent_of_the_mean_size": 21.3, "mean_absolute_difference_in_changes_between_members_as_percent_of_their_mean_size": 10.1}}}, {"quantity": "the saddle point's enthalpy over the separate reactants at 298 K, in kJ/mol", "methods_and_checks": ["Single points, in Gaussian bases, on PBE0-D3(BJ) structures, with shared vibrational and spin–orbit terms. CCSD(T) is in a triple-zeta basis, with MP2's correction to quadruple zeta. A member may never have been made. The check that follows covers only the members that are marked as within it. A check on 9 measured activation energies (of β-hydride elimination from alkyls of B, Al and Ga, and of the decay of SiH4, Si2H6 and GeH4) missed its marks, as only 5 gave a saddle in PBE0. With ωB97M-V added for such saddles, 9 of the same cases give one, and ωB97M-V is off by a mean of 10 kJ/mol (6.3%), and most on Si2H6, whose saddle lies under its products. Its changes between like molecules are 83% off, and too few are clear for a verdict. Any complex of the two reactants isn't calculated here. Where a Lewis acid meets a base such as NH3 or H2O, the barrier from their complex can be higher by 100 kJ/mol or more."], "members": [{"member": "NH3, which leaves NH2 on the centre and gives H–NMe2", "ωB97M-V": 3.8, "PBE0-D3(BJ)": -7.4, "r²SCAN-D4": -9.0, "ωB97M(2)": 4.2, "CCSD(T)": -2.1}, {"member": "H2O, which leaves OH on the centre and gives H–NMe2", "note": "The saddle lies below the separate reactants, which first bind to each other.", "ωB97M-V": -25.3, "PBE0-D3(BJ)": -31.9, "r²SCAN-D4": -37.8, "ωB97M(2)": -24.5, "CCSD(T)": -29.6}, {"member": "H2S, which leaves SH on the centre and gives H–NMe2", "note": "The saddle lies below the separate reactants, which first bind to each other.", "ωB97M-V": -10.8, "PBE0-D3(BJ)": -23.6, "r²SCAN-D4": -25.4, "ωB97M(2)": -10.8, "CCSD(T)": -13.6}], "agreement": {"margin": 4.0, "all methods": {"on_each_member's_sign": {"agree": 2, "disagree": 1}, "on_each_pair's_order": {"agree": 3, "disagree": 0}}, "PBE0-D3(BJ) against ωB97M-V": {"on_each_member's_sign": {"agree": 2, "disagree": 0, "too_close_to_tell": 1}, "on_each_pair's_order": {"agree": 3, "disagree": 0}, "mean_difference": -10.2, "mean_absolute_difference_as_percent_of_the_mean_size": 76.7, "mean_absolute_difference_in_changes_between_members_as_percent_of_their_mean_size": 21.3}, "r²SCAN-D4 against ωB97M-V": {"on_each_member's_sign": {"agree": 2, "disagree": 0, "too_close_to_tell": 1}, "on_each_pair's_order": {"agree": 3, "disagree": 0}, "mean_difference": -13.3, "mean_absolute_difference_as_percent_of_the_mean_size": 100.0, "mean_absolute_difference_in_changes_between_members_as_percent_of_their_mean_size": 7.2}, "ωB97M(2) against ωB97M-V": {"on_each_member's_sign": {"agree": 2, "disagree": 0, "too_close_to_tell": 1}, "on_each_pair's_order": {"agree": 3, "disagree": 0}, "mean_difference": 0.4, "mean_absolute_difference_as_percent_of_the_mean_size": 3.0, "mean_absolute_difference_in_changes_between_members_as_percent_of_their_mean_size": 2.7}, "CCSD(T) against ωB97M-V": {"on_each_member's_sign": {"agree": 2, "disagree": 0, "too_close_to_tell": 1}, "on_each_pair's_order": {"agree": 3, "disagree": 0}, "mean_difference": -4.33, "mean_absolute_difference_as_percent_of_the_mean_size": 32.6, "mean_absolute_difference_in_changes_between_members_as_percent_of_their_mean_size": 10.7}}}]}